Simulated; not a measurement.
{"formula": "La2Ni4IrSb3", "space_group": "P-4m2", "property": "Mössbauer parameters", "of": {"nucleus": "121Sb"}, "method": {"name": "r²SCAN", "program": "dft", "known_error": "In our tests its isomer shifts missed 16 measured ones by 0.5 mm/s on average, and its quadrupole couplings missed 83 measured ones of various elements, three of them Sb's, by 10% in the median."}, "notes": ["The parameters are for atoms at rest. Velocities are for the γ ray of 37.13 keV. The coupling is eQVzz, for the ground level's tabulated quadrupole moment Q of −543 mb (Stone, IAEA, INDC(NDS)-0833, 2021). A site's number counts its element's sites in the structure's order.", "The hyperfine field rests on the calculated magnetic order, leaves out its orbital and dipolar parts, and isn't given as a value. At Sb in Pd₂MnSb it was 15% too large (Phys. Rev. C 13, OSTI 7362589).", "The isomer shift is against InSb, from the density at the nucleus by a straight line that is fitted to the measured shifts of 16 sites. In our tests that line put InSb itself at +0.47 mm/s, and not at zero. How well it ranks similar crystals hasn't been tested.", "Spin–orbit coupling is left out, which can move the gradients at and beside Ir and Sb. In our tests it moved some heavy elements' by next to nothing, and Bi's in Bi₂Se₃ by over half.", "The gradients are those of the magnetic state, whose order, uneven filling of the orbitals or slight distortion can give a site a gradient or an asymmetry that the structure's symmetry forbids.", "The remaining notes are on the crystal's structure and ground state.", "The magnetic orders were compared without spin–orbit coupling, which is strong on Ir, and can change which is lowest.", "r²SCAN can give a metal moments that are too large, or that the real one lacks, and can choose the wrong order."], "caution": "The crystal's structure or ground state is in some doubt; see the notes after the results.", "structure": {"cell": {"a": 4.363, "c": 10.14}, "sites": [["La", "2g", 0, 0.5, 0.2495], ["Ni", "1a", 0, 0, 0], ["Ni", "1b", 0.5, 0.5, 0], ["Ni", "2g", 0, 0.5, 0.622], ["Ir", "1c", 0.5, 0.5, 0.5], ["Sb", "1d", 0, 0, 0.5], ["Sb", "2g", 0, 0.5, 0.8728]], "relaxed_in": "r²SCAN", "starting_structure": "a calculated one from the Alexandria database"}, "values": {"sites": {"Sb1": {"isomer_shift_mm_per_s": 1.48, "quadrupole_coupling_mm_per_s": 6.07, "Vzz_1e21_V_per_m2": -13.8, "asymmetry": 0, "Vzz_axis": "along c", "contact_hyperfine_field_T": null}, "Sb2": {"isomer_shift_mm_per_s": 2.24, "quadrupole_coupling_mm_per_s": -1.68, "Vzz_1e21_V_per_m2": 3.83, "asymmetry": 0.06, "Vzz_axis": "along c (towards a neighbouring Ni)", "contact_hyperfine_field_T": null}}, "mean_isomer_shift_mm_per_s": 1.99}, "ground_state": {"method": "r²SCAN", "program": "dft", "energy_above_hull_meV_per_atom": 76, "magnetic_order": "antiferromagnetic", "kind_of_order_is_decided_in_this_method": false}, "notes_on_the_results": {"notes": ["At Sb1 the calculation gives a contact hyperfine field of size 6.9 T.", "At Sb2 the calculation gives a contact hyperfine field of size 0.1 T.", "By Löwdin's projections, Sb1's valence shell holds 1.56 s and 3.62 p electrons, of which the p orbital along the axis of Vzz holds 1.25 electrons, and the two across it 1.18 each on average; Sb2's valence shell holds 1.53 s and 3.77 p electrons, of which the p orbital along the axis of Vzz holds 1.24 electrons, and the two across it 1.26 each on average. These counts move charge from anions to cations, so they compare only between sites with like neighbours, and to about 0.03 electron. In our tests an imbalance of under 0.2 electron followed the gradient poorly. In a few test crystals an s electron was worth about −19 mm/s of shift, and a p electron +1.", "The remaining notes are on the crystal's structure and ground state.", "The magnetic order is undecided, since the lowest states are too close to rank with confidence."]}, "run_times": {"this_property": ["r²SCAN single point with electric field gradients, 2 runs (20 atoms, spin-polarised): 3.1 min (256 k-points) and 4.0 min (484 k-points) on 16 vCPUs (Intel Xeon).", "r²SCAN single point (20 atoms, 256 k-points, spin-polarised): 5.7 min on 16 vCPUs (Intel Xeon).", "Together these used 3.4 vCPU-hours."]}}